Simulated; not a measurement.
{"material": "amorphous Ta₈₉La₁₁ oxide", "nominal_atomic_percent": {"La": 3.24, "O": 70.5, "Ta": 26.25}, "how_its_cells_were_made": "The learned potential PET-MAD-S 1.6 cooled 6 melts of about 102 atoms (starting temperature 4200 to 4500 K) at 93 to 99 K/ps, with its pressure corrected to DFT's, to 45% of their starting temperature, and then to 300 K in a few ps. VASP, in r²SCAN+rVV10 without spin, then relaxed each glass's atoms and volume at 0 K. Springs kept the hot anions from pairing. So fast a quench leaves more disorder than a real glass has, and the composition may really crystallise or unmix.", "cell": "Number 3 of 6. One cell's values scatter about the glass's.", "atoms_in_the_cell": {"La": 3, "O": 72, "Ta": 27}, "structure": {"method": "A learned potential's quench, last relaxed in r²SCAN+rVV10 by our DFT code.", "cubic_cell_side_angstrom": 11.289, "positions_angstrom": {"La": [[0.57, 3.43, 2.1], [2.2, 0.04, 10.81], [10.63, 7.01, 3.05]], "O": [[6.83, 5.65, 1.82], [10.19, 2.57, 9.13], [7.01, 10.1, 9.01], [3.84, 9.36, 10.38], [9.71, 4.78, 10.69], [11.09, 9.41, 7.25], [7.32, 1.63, 3.25], [0.49, 2.54, 4.4], [9.01, 10.87, 1.77], [5.49, 3.44, 2.01], [11.14, 5.2, 8.67], [2.95, 4.46, 2.05], [8.22, 2.81, 5.85], [4.36, 3.49, 11.03], [6.99, 8.05, 10.68], [6.36, 7.79, 4.92], [1.91, 4.77, 10.39], [4.53, 0.81, 1.5], [3.16, 7.56, 7.01], [6.71, 4.52, 4.23], [8.4, 0.66, 7.56], [2.2, 2.13, 0.68], [9.3, 3.65, 3.26], [9.19, 9.37, 3.95], [0.09, 5.52, 1.17], [2.63, 10.02, 6.66], [1.67, 2.31, 9.35], [2.71, 10.22, 1.56], [0.36, 9.92, 11.01], [3.32, 11.12, 8.8], [2.42, 4.55, 7.69], [4.64, 6.47, 3.23], [6.47, 10.55, 2.93], [0.97, 5.35, 3.66], [3.76, 9.65, 3.76], [9.81, 7.67, 8.59], [3.76, 1.01, 5.3], [10.43, 2.14, 6.79], [0.23, 11.22, 8.93], [5.59, 5.64, 6.56], [10.41, 4.62, 5.75], [4.85, 7.71, 8.93], [1.75, 8.77, 8.75], [4.75, 6.21, 0.16], [7.44, 10.47, 5.3], [5.83, 1.01, 6.98], [7.95, 8.97, 7.11], [5.02, 10.04, 7.27], [1.03, 8.5, 4.66], [7.89, 2.22, 9.71], [7.69, 3.41, 0.88], [8.29, 6.95, 3.66], [6.67, 3.22, 7.81], [2.21, 7.51, 2.58], [9.56, 1.0, 4.29], [9.32, 7.14, 5.96], [5.15, 8.84, 1.28], [1.37, 11.06, 4.01], [0.15, 9.3, 2.21], [9.39, 9.49, 10.19], [0.62, 6.82, 6.77], [9.46, 7.92, 1.19], [3.22, 5.35, 5.16], [0.31, 7.46, 10.35], [7.33, 6.82, 8.39], [10.37, 2.21, 0.66], [2.82, 2.21, 3.27], [3.91, 2.29, 8.2], [6.78, 4.82, 10.1], [4.58, 4.98, 8.69], [1.68, 1.36, 6.74], [8.63, 4.7, 7.77]], "Ta": [[7.41, 3.37, 2.82], [6.62, 5.05, 8.13], [3.15, 3.71, 9.26], [1.94, 1.32, 4.77], [5.86, 4.67, 0.39], [11.16, 9.05, 9.22], [10.27, 5.88, 7.14], [1.32, 8.61, 6.51], [6.97, 10.78, 7.22], [6.47, 6.28, 3.63], [3.67, 9.16, 8.38], [4.75, 10.32, 2.32], [8.5, 2.54, 7.86], [8.03, 8.43, 9.04], [3.72, 5.75, 6.92], [10.05, 9.57, 0.85], [0.21, 5.63, 10.53], [8.3, 11.12, 3.57], [5.15, 7.96, 10.84], [3.75, 2.55, 1.64], [9.15, 3.03, 10.88], [3.99, 0.66, 7.15], [2.77, 5.82, 3.32], [1.91, 9.37, 3.05], [0.37, 1.6, 8.21], [8.12, 8.39, 5.2], [9.87, 2.86, 5.04]]}}, "density": {"method": "The volume that VASP's r²SCAN+rVV10 gave after the learned potential's quench.", "known_error": "It was 4% from the measured density (root mean square) in 45 oxide glasses and dense films.", "g_per_cm3": 7.45}, "thermal_conductivity": {"method": "Calculated by the harmonic theory of Allen and Feldman, in r²SCAN+rVV10 without spin, by our plane-wave PAW DFT code. That relaxed the cell's atoms again at its volume, to 0.003 eV/Å, and found its force constants by perturbation theory, at 500 eV and Γ. They were interpolated to 4×4×4 wavevectors, with the long-ranged forces of the Born charges. A mode's diffusivity sums its couplings to the others by the heat flux, and we gave that sum's delta function a Gaussian's standard deviation of 1.1 meV, which is four spacings of the lower half of the modes. The modes have Bose–Einstein statistics, and the structure is frozen at every temperature. Anharmonicity, the long free paths of sound waves, any electrons' heat and a film's interfaces are left out.", "known_error": "It usually reads low, and it failed its check on films. For about 55 bulk oxide glasses at room temperature, it gave a median 0.8 of the measured value, and 0.65 to 1.1 for eight in ten. About a quarter of those were measured as diffusivities, which we multiplied by our own heat capacities. For 19 oxide and nitride films the median was 0.8 too, but that range was 0.5 to 1.6, and it predicted the changes between one laboratory's films no better than assuming none. In–Zn and In–Ga–Zn oxides read 0.45 to 0.75, and no oxide of Hf or Zr could be checked. Other temperatures are nearly unchecked, and the cold values can be much lower still, as Si₃N₄'s was at 100 K.", "at_300_k_w_per_m_k": 0.651, "along_x_y_and_z_at_300_k_w_per_m_k": [0.617, 0.679, 0.657], "by_temperature_w_per_m_k": {"100 K": 0.344, "150 K": 0.459, "200 K": 0.543, "250 K": 0.605, "300 K": 0.651, "400 K": 0.712, "500 K": 0.747, "600 K": 0.769}}, "dielectric_response": {"method": "Perturbation theory in r²SCAN+rVV10 by our DFT code, on a shifted 2×2×2 mesh, with the ions' part from the harmonic modes at Γ. One soft mode can dominate that part in a cell.", "known_error": "These weren't themselves checked against measurements. In 356 oxide cells both constants were a median 2% above those of a method in VASP, whose static constant erred by about 25% against measured oxides. That one was 1.6 to 1.8 times too high for five of nine films with much La or Zr, and only 0.4 to 0.6 of the four highest measured constants, those of Nb₂O₅, SrTa₂O₆, LaLuO₃ and a bismuth borate.", "electronic_dielectric_constant": 4.28, "static_dielectric_constant": 19.0, "mean_born_charges_e": {"La": 4.41, "O": -2.49, "Ta": 6.14}}, "run_times": ["r²SCAN+rVV10 relaxation, perturbation theory with a field and Allen–Feldman sums in our DFT code (102 atoms): 712 s on 16 vCPUs (AMD EPYC)."]}